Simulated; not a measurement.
{"formula": "InGeF3", "space_group": "P2_1/m", "property": "band gap under pressure", "method": {"name": "r²SCAN+rVV10, from cells of slightly less and more volume with the shape and atoms relaxed, at 0 K", "program": "dft", "known_error": "In our tests of r²SCAN on nine mostly stiff crystals without moments, the gap's dE/d ln V was on average 1.0 eV from the measured one and its dE/dP 7 meV per GPa, though a soft crystal's error per GPa can be many times that."}, "notes": ["Its molecules, chains or layers are only weakly bound to one another, so the modulus, and any slope per GPa, is rough.", "The remaining notes are on the crystal's structure and ground state.", "The gap of a halide in r²SCAN+rVV10 is typically 25 to 35% too narrow, by our tests."], "caution": "Some of these results are doubtful; see the notes after them.", "structure": {"cell": {"a": 4.661, "b": 5.807, "c": 7.015, "beta": 107.32}, "sites": [["In", "2e", 0.1203, 0.25, 0.3048], ["Ge", "2e", 0.4603, 0.25, 0.8346], ["F", "2e", 0.8069, 0.25, 0.7633], ["F", "4f", 0.2984, 0.0286, 0.6392]], "relaxed_in": "r²SCAN+rVV10", "starting_structure": "a calculated one from the Alexandria database"}, "values": {"gap_slope_with_pressure_meV_per_GPa": -384, "gap_slope_with_log_volume_eV": 5.95, "least_direct_gap_slope_with_log_volume_eV": 5.37, "hydrostatic_bulk_modulus_GPa": 15.5}, "ground_state": {"method": "r²SCAN+rVV10", "program": "dft", "energy_above_hull_meV_per_atom": 207, "band_gap_eV": 2.93, "magnetic_order": "none"}, "notes_on_the_results": {"notes": ["With 2% less and more volume (steps of 0.02 in ln V), and the shape and atoms relaxed, the pressure changes by +0.34 and −0.28 GPa, which is a bulk modulus of 15.5 GPa. Each 1% of volume changes a by 0.26%, b by 0.27% and c by 0.48%, and the angles too.", "The r²SCAN+rVV10 gap changes by −122 meV when squeezed and by +116 meV when stretched, so dE/d ln V is 5.95 eV and dE/dP is −383.7 meV per GPa.", "The least direct gap changes by −110 meV when squeezed and by +105 meV when stretched, so its dE/d ln V is 5.37 eV and its dE/dP is −346.4 meV per GPa.", "Its elastic constants didn't settle whether the structure is mechanically stable, and these results are for it with its symmetry kept.", "The remaining notes are on the crystal's structure and ground state.", "The crystal's relaxation moved far from the starting structure."]}, "run_times": {"this_property": ["r²SCAN+rVV10 relaxation in a fixed cell, 9 runs (10 atoms, 216 k-points): from 8 s (1 step) to 22 s (6 steps) on 16 vCPUs (AMD EPYC), summing to 2.0 min.", "r²SCAN+rVV10 single point with band energies, 2 runs (10 atoms, 48 k-points, bands at 89 k-points): 4 to 7 s each on 16 vCPUs (AMD EPYC).", "r²SCAN+rVV10 single point with band energies (10 atoms, 48 k-points, bands at 53 k-points): 12 s on 4 vCPUs (AMD EPYC).", "Together these used 36 vCPU-minutes."]}}